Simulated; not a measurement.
{"formula": "Ti4TaRu", "space_group": "C2/m", "property": "electric field gradients and quadrupole couplings", "method": {"name": "r²SCAN", "program": "dft", "known_error": "In our tests on 74 crystals, none a known magnet or with a U, 83 quadrupole couplings lay typically 10% from the measured ones, but small ones can be far off, and in four salts with nearly degenerate d orbitals Fe's Mössbauer splittings were mostly 1.6 to 3 times too large."}, "notes": ["The gradients are for atoms at rest. Vzz is the tensor's principal value of largest size. A coupling is the size of eQVzz/h, for the isotope's tabulated quadrupole moment Q (Stone, IAEA, INDC(NDS)-0833, 2021). A site's number counts its element's sites in the structure's order.", "Spin–orbit coupling is left out, which can move the gradients at and beside Ta. In our tests it moved some heavy elements' by next to nothing, and Bi's in Bi₂Se₃ by over half.", "The gradients are those of the magnetic state, whose order, uneven filling of the orbitals or slight distortion can give a site a gradient or an asymmetry that the structure's symmetry forbids. Where it makes a site's atoms differ, the largest is given. An NQR line leaves out the hyperfine field of that order, which would split it."], "caution": "Some of these results are doubtful; see the notes after them.", "values": {"sites": {"Ti1": {"Vzz_1e21_V_per_m2": -0.86, "asymmetry": 0.03, "Vzz_axis": "at 43° to its shortest bond (to Ru)", "isotope": "49Ti", "quadrupole_coupling_size_MHz": 5.11, "highest_NQR_line_MHz": 1.09}, "Ti2": {"Vzz_1e21_V_per_m2": 1.88, "asymmetry": 0.96, "Vzz_axis": "at 31° to its shortest bond (to Ti)", "isotope": "49Ti", "quadrupole_coupling_size_MHz": 11.2, "highest_NQR_line_MHz": 2.16}, "Ta": {"Vzz_1e21_V_per_m2": 7.55, "asymmetry": 0.58, "isotope": "181Ta", "quadrupole_coupling_size_MHz": 579, "highest_NQR_line_MHz": 120}, "Ru": {"Vzz_1e21_V_per_m2": 5.58, "asymmetry": 0.27, "isotope": "101Ru", "quadrupole_coupling_size_MHz": 62.1, "highest_NQR_line_MHz": 18.4}}}, "structure": {"cell": {"a": 9.523, "b": 4.512, "c": 5.517, "beta": 124.41}, "sites": [["Ti", "4i", 0.3078, 0, 0.6636], ["Ti", "4i", 0.3448, 0, 0.1859], ["Ta", "2a", 0, 0, 0], ["Ru", "2c", 0, 0, 0.5]], "relaxed_in": "r²SCAN", "starting_structure": "a calculated one from the Alexandria database"}, "ground_state": {"method": "r²SCAN", "program": "dft", "energy_above_hull_meV_per_atom": 32, "magnetic_order": "antiferromagnetic", "kind_of_order_is_decided_in_this_method": false}, "notes_on_the_results": {"notes": ["At Ta and Ru, a coarser mesh of k-points may change the gradient by up to a quarter, or by 0.04 × 10²¹ V/m² where it is small.", "Where the asymmetry is near 1, Vzz's sign and axis say little.", "The remaining notes are on the crystal's structure and ground state.", "The magnetic order is undecided, since the lowest states are too close to rank with confidence. DFT often gives a metal weak moments that the real one lacks, so this one's may not be real."]}, "run_times": {"this_property": ["r²SCAN single point with electric field gradients, 2 runs (6 atoms, spin-polarised): 2.7 min (1,944 k-points) and 4.9 min (3,888 k-points) on 16 vCPUs."]}}